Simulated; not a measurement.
{"series": "A free film of a compound in the phase monoclinic (P2₁/c) with (-101) faces, 16 layers of cations thick, at its crystal's own lattice, bare", "what_changes": "the compound", "about": "These values are gathered from the members' own records, and the series may have further members that aren't given here. A pair of members is compared in the methods that have both. The methods disagree on it if two put it in opposite orders, each by more than any stated margin, and it's otherwise too close to tell if one is within that margin. Signs are counted likewise. A percentage is null where the mean size is within the margin. Agreement between methods doesn't show that they're right.", "quantities": [{"quantity": "the mean surface energy of its two faces, in J/m²", "methods_and_checks": ["Single points, in VASP unless another code is named, on r²SCAN+rVV10 structures that the learned potential PET-MAD searched, at 0 K with static nuclei. One-shot HSE06 is HSE06's energy and levels on r²SCAN+rVV10's orbitals, without self-consistency. r²SCAN+rVV10's bare surface energies, as means over Wulff shapes, against 17 measured on oxides, nearly all by calorimetry on powders: 28% off on average (our mark is 25%), and 7 are too large in size; the changes between them are 79% off (mark 50%), and 37 of 49 go the right way. This missed our marks. The measurements disagree too: monoclinic ZrO2 has 3.45 J/m² by its heat of solution (Radha et al., 2009), and 1.93 by that of adsorbing water (Drazin and Castro, 2015). r²SCAN+rVV10's shifts of the outer atoms, against 18 from diffraction on TiO2, Al2O3, MgO and ZnO: 64% off on average (our mark is 40%), and 12 are too large in size; 16 of 18 have the right sign. This missed our marks. A search with twice the effort, from another seed, found a lower form, by over 0.02 J/m², in 0 of 40 bare films that keep their phase. The largest gain was 0.00 J/m², or 0% of their mean surface energy. The records give the forms so found, but a film with no such start may have missed as much."], "members": [{"member": "HfO2", "r²SCAN+rVV10": 1.849, "r²SCAN": 1.613, "PBEsol": 1.494, "LDA": 1.711, "one-shot HSE06": 1.468}, {"member": "ZrO2", "r²SCAN+rVV10": 1.652, "r²SCAN": 1.462, "PBEsol": 1.339, "LDA": 1.518, "one-shot HSE06": 1.364}, {"member": "Hf0.5Zr0.5O2", "r²SCAN+rVV10": 1.745, "r²SCAN": 1.522, "PBEsol": 1.415, "LDA": 1.627, "one-shot HSE06": 1.398}], "agreement": {"margin": 0.02, "all methods": {"on_each_member's_sign": {"agree": 3, "disagree": 0}, "on_each_pair's_order": {"agree": 3, "disagree": 0}}, "r²SCAN against r²SCAN+rVV10": {"on_each_member's_sign": {"agree": 3, "disagree": 0}, "on_each_pair's_order": {"agree": 3, "disagree": 0}, "mean_difference": -0.216, "mean_absolute_difference_as_percent_of_the_mean_size": 12.4, "mean_absolute_difference_in_changes_between_members_as_percent_of_their_mean_size": 23.4}, "PBEsol against r²SCAN+rVV10": {"on_each_member's_sign": {"agree": 3, "disagree": 0}, "on_each_pair's_order": {"agree": 3, "disagree": 0}, "mean_difference": -0.333, "mean_absolute_difference_as_percent_of_the_mean_size": 19.0, "mean_absolute_difference_in_changes_between_members_as_percent_of_their_mean_size": 21.3}, "LDA against r²SCAN+rVV10": {"on_each_member's_sign": {"agree": 3, "disagree": 0}, "on_each_pair's_order": {"agree": 3, "disagree": 0}, "mean_difference": -0.13, "mean_absolute_difference_as_percent_of_the_mean_size": 7.4, "mean_absolute_difference_in_changes_between_members_as_percent_of_their_mean_size": 10.2}, "one-shot HSE06 against r²SCAN+rVV10": {"on_each_member's_sign": {"agree": 3, "disagree": 0}, "on_each_pair's_order": {"agree": 3, "disagree": 0}, "mean_difference": -0.339, "mean_absolute_difference_as_percent_of_the_mean_size": 19.4, "mean_absolute_difference_in_changes_between_members_as_percent_of_their_mean_size": 47.2}}}, {"quantity": "the film's energy over the compound's usual crystal, in meV per cation", "methods_and_checks": ["Single points, in VASP unless another code is named, on r²SCAN+rVV10 structures that the learned potential PET-MAD searched, at 0 K with static nuclei. One-shot HSE06 is HSE06's energy and levels on r²SCAN+rVV10's orbitals, without self-consistency. r²SCAN+rVV10's bare surface energies, as means over Wulff shapes, against 17 measured on oxides, nearly all by calorimetry on powders: 28% off on average (our mark is 25%), and 7 are too large in size; the changes between them are 79% off (mark 50%), and 37 of 49 go the right way. This missed our marks. The measurements disagree too: monoclinic ZrO2 has 3.45 J/m² by its heat of solution (Radha et al., 2009), and 1.93 by that of adsorbing water (Drazin and Castro, 2015). r²SCAN+rVV10's shifts of the outer atoms, against 18 from diffraction on TiO2, Al2O3, MgO and ZnO: 64% off on average (our mark is 40%), and 12 are too large in size; 16 of 18 have the right sign. This missed our marks. A search with twice the effort, from another seed, found a lower form, by over 0.02 J/m², in 0 of 40 bare films that keep their phase. The largest gain was 0.00 J/m², or 0% of their mean surface energy. The records give the forms so found, but a film with no such start may have missed as much."], "members": [{"member": "HfO2", "r²SCAN+rVV10": 250.2, "r²SCAN": 218.3, "PBEsol": 202.1, "LDA": 231.5, "one-shot HSE06": 198.6}, {"member": "ZrO2", "r²SCAN+rVV10": 228.0, "r²SCAN": 201.8, "PBEsol": 184.9, "LDA": 209.4, "one-shot HSE06": 188.2}, {"member": "Hf0.5Zr0.5O2", "r²SCAN+rVV10": 238.4, "r²SCAN": 208.0, "PBEsol": 193.4, "LDA": 222.4, "one-shot HSE06": 191.1}], "agreement": {"margin": 3.0, "all methods": {"on_each_member's_sign": {"agree": 3, "disagree": 0}, "on_each_pair's_order": {"agree": 2, "disagree": 0, "too_close_to_tell": 1}}, "r²SCAN against r²SCAN+rVV10": {"on_each_member's_sign": {"agree": 3, "disagree": 0}, "on_each_pair's_order": {"agree": 3, "disagree": 0}, "mean_difference": -29.5, "mean_absolute_difference_as_percent_of_the_mean_size": 12.3, "mean_absolute_difference_in_changes_between_members_as_percent_of_their_mean_size": 25.7}, "PBEsol against r²SCAN+rVV10": {"on_each_member's_sign": {"agree": 3, "disagree": 0}, "on_each_pair's_order": {"agree": 3, "disagree": 0}, "mean_difference": -45.4, "mean_absolute_difference_as_percent_of_the_mean_size": 19.0, "mean_absolute_difference_in_changes_between_members_as_percent_of_their_mean_size": 22.5}, "LDA against r²SCAN+rVV10": {"on_each_member's_sign": {"agree": 3, "disagree": 0}, "on_each_pair's_order": {"agree": 3, "disagree": 0}, "mean_difference": -17.8, "mean_absolute_difference_as_percent_of_the_mean_size": 7.4, "mean_absolute_difference_in_changes_between_members_as_percent_of_their_mean_size": 12.2}, "one-shot HSE06 against r²SCAN+rVV10": {"on_each_member's_sign": {"agree": 3, "disagree": 0}, "on_each_pair's_order": {"agree": 2, "disagree": 0, "too_close_to_tell": 1}, "mean_difference": -46.2, "mean_absolute_difference_as_percent_of_the_mean_size": 19.4, "mean_absolute_difference_in_changes_between_members_as_percent_of_their_mean_size": 53.2}}}, {"quantity": "the film's gap, in eV", "methods_and_checks": ["Single points, in VASP unless another code is named, on r²SCAN+rVV10 structures that the learned potential PET-MAD searched, at 0 K with static nuclei. One-shot HSE06 is HSE06's energy and levels on r²SCAN+rVV10's orbitals, without self-consistency. The crystals' ionisation energies in HSE06, one-shot or self-consistent, against 9 from photoemission on oxides and GaN: 7% off on average (our mark is 10%), and 3 are too large in size; the changes between them are 71% off (mark 50%), and 24 of 27 go the right way. This missed our marks. A search with twice the effort, from another seed, found a lower form, by over 0.02 J/m², in 0 of 40 bare films that keep their phase. The largest gain was 0.00 J/m², or 0% of their mean surface energy. The records give the forms so found, but a film with no such start may have missed as much. One-shot gaps are wider than self-consistent ones by 10% in TiO2, 32% in CeO2, and within 5% of them in our other compounds that had both."], "members": [{"member": "HfO2", "r²SCAN+rVV10": 4.49, "one-shot HSE06": 5.71}, {"member": "ZrO2", "r²SCAN+rVV10": 4.19, "one-shot HSE06": 5.36}, {"member": "Hf0.5Zr0.5O2", "r²SCAN+rVV10": 4.3, "one-shot HSE06": 5.49}], "agreement": {"margin": 0.05, "one-shot HSE06 against r²SCAN+rVV10": {"on_each_member's_sign": {"agree": 3, "disagree": 0}, "on_each_pair's_order": {"agree": 3, "disagree": 0}, "mean_difference": 1.19, "mean_absolute_difference_as_percent_of_the_mean_size": 27.6, "mean_absolute_difference_in_changes_between_members_as_percent_of_their_mean_size": 16.7}}}, {"quantity": "the crystal's ionisation energy through the film's faces, as their mean, in eV", "methods_and_checks": ["Single points, in VASP unless another code is named, on r²SCAN+rVV10 structures that the learned potential PET-MAD searched, at 0 K with static nuclei. One-shot HSE06 is HSE06's energy and levels on r²SCAN+rVV10's orbitals, without self-consistency. The crystals' ionisation energies in HSE06, one-shot or self-consistent, against 9 from photoemission on oxides and GaN: 7% off on average (our mark is 10%), and 3 are too large in size; the changes between them are 71% off (mark 50%), and 24 of 27 go the right way. This missed our marks. A search with twice the effort, from another seed, found a lower form, by over 0.02 J/m², in 0 of 40 bare films that keep their phase. The largest gain was 0.00 J/m², or 0% of their mean surface energy. The records give the forms so found, but a film with no such start may have missed as much. One-shot gaps are wider than self-consistent ones by 10% in TiO2, 32% in CeO2, and within 5% of them in our other compounds that had both."], "members": [{"member": "HfO2", "r²SCAN+rVV10": 6.98, "one-shot HSE06": 7.72}, {"member": "ZrO2", "r²SCAN+rVV10": 6.55, "one-shot HSE06": 7.29}, {"member": "Hf0.5Zr0.5O2", "r²SCAN+rVV10": 6.89, "one-shot HSE06": 7.62}], "agreement": {"margin": 0.05, "one-shot HSE06 against r²SCAN+rVV10": {"on_each_member's_sign": {"agree": 3, "disagree": 0}, "on_each_pair's_order": {"agree": 3, "disagree": 0}, "mean_difference": 0.737, "mean_absolute_difference_as_percent_of_the_mean_size": 10.8, "mean_absolute_difference_in_changes_between_members_as_percent_of_their_mean_size": 2.3}}}, {"quantity": "the mean surface stress, in N/m", "methods_and_checks": ["Single points, in VASP unless another code is named, on r²SCAN+rVV10 structures that the learned potential PET-MAD searched, at 0 K with static nuclei. One-shot HSE06 is HSE06's energy and levels on r²SCAN+rVV10's orbitals, without self-consistency. It hasn't been checked against measurements. A search with twice the effort, from another seed, found a lower form, by over 0.02 J/m², in 0 of 40 bare films that keep their phase. The largest gain was 0.00 J/m², or 0% of their mean surface energy. The records give the forms so found, but a film with no such start may have missed as much."], "members": [{"member": "HfO2", "r²SCAN+rVV10": 1.66}, {"member": "ZrO2", "r²SCAN+rVV10": -0.83}, {"member": "Hf0.5Zr0.5O2", "r²SCAN+rVV10": 1.33}]}]}